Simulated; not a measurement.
{"formula": "Ag3InF7", "space_group": "Cm", "property": "phonon spectrum", "method": {"name": "harmonic phonons by finite displacements in r²SCAN", "program": "Our DFT code for the forces and phonopy 4.13 for the interpolation, with our own scripts for the force constants and sums", "known_error": "In our tests of r²SCAN, 11 of 136 crystals with a measured structure had an imaginary mode, and in 7 crystals whose lowest mode was at 20i to 73i cm⁻¹, VASP's lay within 9 cm⁻¹ of it."}, "notes": ["The force constants are from frozen waves at 6 distinct wavevectors, on a superlattice that is at least 10 Å across. The softest waves were calculated again with more k-points.", "The electrons are smeared by 0.15 eV, which weakens any anomaly that comes from the Fermi surface.", "The zone's boundary is listed only where a wave doubles the cell.", "The k-points can move a metal's low modes far: in our tests a denser mesh raised one by half in one metal, and made a large imaginary one real in another.", "The spectrum is that of this magnetic state, and weak moments that the real metal lacks could hide an instability.", "The dispersion's lines are in the reciprocal axes of the conventional cell, and run from Γ up to the wave that doubles the primitive cell. A point with * is interpolated, which is least sure for the lowest branches, and can make a real mode imaginary. A mode with * that lies below the lowest calculated one may be the interpolation's own error.", "A negative frequency is an imaginary one.", "Wavevectors q are in the reciprocal axes of the conventional cell. After ≡ comes the shortest equivalent one.", "The remaining notes are on the crystal's structure and ground state.", "Without a U, r²SCAN can turn an insulating oxide or halide with moments into a metal.", "r²SCAN can give a metal moments that are too large, or that the real one lacks, and can choose the wrong order."], "caution": "Some of these results are doubtful; see the notes after them.", "structure": {"cell": {"a": 7.935, "b": 7.602, "c": 6.657, "beta": 128.29}, "sites": [["Ag", "2a", 0, 0, 0], ["Ag", "4b", 0.0247, 0.2443, 0.5228], ["In", "2a", 0.5081, 0, 0.0496], ["F", "2a", 0.1606, 0, 0.7946], ["F", "2a", 0.4151, 0, 0.315], ["F", "2a", 0.8271, 0, 0.1811], ["F", "4b", 0.1203, 0.2656, 0.2679], ["F", "4b", 0.4384, 0.1955, 0.7798]], "relaxed_in": "r²SCAN", "starting_structure": "a calculated one from the Alexandria database"}, "values": {"has_imaginary_modes": true, "most_imaginary_frequency_cm-1": -13, "most_imaginary_at": "q = (1, 0, 0) ≡ (0, 1, 0)", "highest_frequency_cm-1": 476, "optical_frequencies_at_gamma_cm-1": [60, 60, 79, 81, 90, 90, 105, 112, 113, 128, 139, 145, 158, 186, 186, 210, 217, 220, 232, 248, 254, 282, 299, 317, 346, 353, 362, 403, 413, 472], "frequencies_at_zone_boundary_cm-1": {"q = (1, 0, 0) ≡ (0, 1, 0)": [-13, 50, 56, 56, 63, 66, 78, 78, 93, 110, 119, 130, 140, 159, 164, 174, 194, 194, 210, 214, 223, 226, 251, 272, 289, 304, 318, 326, 346, 379, 399, 408, 457], "q = (0, 0, 1/2)": [21, 35, 39, 43, 63, 65, 70, 79, 92, 96, 108, 122, 125, 140, 150, 155, 171, 171, 188, 208, 226, 239, 239, 268, 272, 290, 301, 312, 369, 374, 407, 435, 473], "q = (1/2, 1/2, 0)": [25, 38, 45, 52, 61, 68, 83, 96, 98, 108, 115, 124, 134, 145, 160, 170, 183, 197, 201, 219, 223, 229, 247, 264, 286, 306, 318, 340, 348, 374, 392, 411, 465], "q = (1/2, 1/2, 1/2)": [29, 38, 55, 62, 73, 77, 82, 89, 95, 105, 116, 122, 129, 140, 143, 178, 182, 189, 203, 208, 222, 228, 251, 265, 275, 286, 298, 330, 360, 371, 390, 426, 472], "q = (1, 0, 1/2)": [31, 40, 59, 60, 72, 76, 84, 87, 98, 106, 112, 135, 138, 157, 176, 186, 190, 198, 207, 215, 222, 226, 236, 256, 274, 286, 310, 327, 362, 362, 395, 413, 470]}, "dispersion_cm-1": {"(ζ, 0, 0)": {"ζ = 0": [0, 0, 0, 60, 60, 79, 81, 90, 90, 105, 112, 113, 128, 139, 145, 158, 185, 186, 209, 217, 220, 232, 248, 254, 282, 299, 317, 346, 353, 362, 403, 413, 472], "ζ = 1/2*": [33, 38, 53, 54, 65, 68, 83, 84, 90, 112, 120, 132, 137, 146, 152, 163, 187, 187, 202, 214, 217, 239, 242, 272, 284, 305, 322, 331, 356, 367, 400, 406, 468], "ζ = 1": [-13, 50, 56, 56, 63, 66, 78, 78, 93, 110, 119, 130, 140, 159, 164, 174, 194, 194, 210, 214, 223, 226, 251, 272, 289, 304, 318, 326, 346, 379, 399, 408, 457]}, "(0, ζ, 0)": {"ζ = 0": [0, 0, 0, 60, 60, 79, 81, 90, 90, 105, 112, 113, 128, 139, 145, 158, 185, 186, 209, 217, 220, 232, 248, 254, 282, 299, 317, 346, 353, 362, 403, 413, 472], "ζ = 1/2*": [12, 45, 52, 60, 66, 72, 75, 89, 101, 105, 119, 125, 131, 145, 154, 170, 183, 192, 212, 214, 222, 237, 246, 260, 280, 304, 317, 338, 349, 373, 403, 408, 463], "ζ = 3/4*": [-19, 52, 56, 58, 63, 70, 74, 85, 96, 110, 118, 126, 136, 160, 163, 168, 188, 195, 211, 213, 224, 231, 247, 272, 282, 306, 317, 329, 347, 378, 400, 407, 458], "ζ = 1": [-13, 50, 56, 56, 63, 66, 78, 78, 93, 110, 119, 130, 140, 159, 164, 174, 194, 194, 210, 214, 223, 226, 251, 272, 289, 304, 318, 326, 346, 379, 399, 408, 457]}, "(0, 0, ζ)": {"ζ = 0": [0, 0, 0, 60, 60, 79, 81, 90, 90, 105, 112, 113, 128, 139, 145, 158, 185, 186, 209, 217, 220, 232, 248, 254, 282, 299, 317, 346, 353, 362, 403, 413, 472], "ζ = 1/4*": [19, 23, 50, 50, 66, 67, 74, 88, 95, 103, 104, 119, 120, 139, 147, 154, 181, 182, 191, 214, 225, 234, 240, 271, 285, 295, 299, 314, 366, 373, 410, 422, 473], "ζ = 1/2": [21, 35, 39, 43, 63, 65, 70, 79, 92, 96, 108, 122, 125, 140, 150, 155, 171, 171, 188, 208, 226, 239, 239, 268, 272, 290, 301, 312, 369, 374, 407, 435, 473]}}, "density_of_states": {"bin_width_cm-1": 25, "percent_of_modes": [1, 6, 11, 9, 8, 7, 6, 7, 8, 7, 3, 6, 4, 2, 6, 2, 3, 1, 3, 0], "percent_imaginary": 0.1}, "mean_frequency_cm-1": null, "zero_point_energy_meV_per_atom": null, "vibrational_entropy_J_per_K_mol_atoms": null, "isochoric_heat_capacity_J_per_K_mol_atoms": null}, "ground_state": {"method": "r²SCAN", "program": "our DFT code", "energy_above_hull_meV_per_atom": 37, "magnetic_order": "ferromagnetic", "kind_of_order_is_decided_in_this_method": false}, "notes_on_the_results": {"notes": ["There are imaginary modes at 1 of the 6 wavevectors that were calculated. The lowest calculated mode is 13i cm⁻¹ at the zone-boundary point q = (1, 0, 0) ≡ (0, 1, 0). It has 45% of its kinetic energy on Ag, 45% on F and 10% on In. F moves furthest. So in r²SCAN the crystal would distort at 0 K, but that functional can invent such a mode in a magnetic metal. In our test it gave a stable ferromagnet (hcp Co) a mode of about 250i cm⁻¹ in two codes, where PBEsol has a real one at 266 cm⁻¹.", "The sums over the modes don't count as values, since they need every mode to be real. With every imaginary mode, which is 0.1% of all, taken as a real one of the same size, the sums over the zone give a mean frequency of 197 cm⁻¹, a zero-point energy of 36.6 meV per atom, and at 298 K an entropy of 33.1 and a heat capacity of 22.7 J/(K·mol of atoms). The lowest gap in the spectrum runs from 379 to 388 cm⁻¹.", "It's calculated as a metal, without LO–TO splitting, so if the real crystal has a gap, the top of each band of modes may be too low.", "The forces are those of its calculated ferromagnetic order at 0 K.", "The remaining notes are on the crystal's structure and ground state.", "The magnetic order is undecided, since the lowest states are too close to rank with confidence.", "The ground state's Fermi level lies about 0.3 eV below a gap of about 1.4 eV, with 1 hole between them for every 11 atoms."]}, "run_times": {"this_property": ["Our DFT code, r²SCAN single point, 286 runs (spin-polarised): from 30 s (11 atoms, 480 k-points) to 4.3 min (22 atoms, 480 k-points) on 16 vCPUs, summing to 9.0 h.", "phonopy, phonon spectrum and thermal properties from given force constants (11 atoms): 4 s on 4 vCPUs (Intel Xeon).", "phonopy, phonon density of states from given force constants (11 atoms): 3 s on 4 vCPUs (Intel Xeon).", "phonopy, phonon dispersion from given force constants (11 atoms): 3 s on 4 vCPUs (Intel Xeon).", "Together these used 144 vCPU-hours."]}}